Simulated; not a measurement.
{"formula": "C14H16O8S", "space_group": "P2_1", "property": "refractive index and optical absorption", "method": {"name": "r²SCAN+rVV10 by independent particles, moved to HSE06's gap, without excitons, local fields, phonons or spin–orbit coupling", "program": "dft", "known_error": "In our tests on three crystals of molecules or rare-gas atoms the refractive index was 6 to 9% too high, partly because their relaxed cells are denser than the measured ones."}, "notes": ["The onsets rest on HSE06's gap, which is too narrow in such crystals, and leave out excitons, which lower a real edge and so take back much of that error, or reverse it. In our two tests, that gap lay 0.3 and 0.4 eV above the measured edge of absorption.", "Coordinates of k are in the reciprocal axes of the conventional cell.", "The remaining notes are on the crystal's structure and ground state.", "In a crystal of molecules, the gap in r²SCAN+rVV10 was typically 35 to 45% narrower than by G₀W₀ in our tests."], "structure": {"cell": {"a": 5.319, "b": 10.854, "c": 12.792, "beta": 101.14}, "sites": [["C", "2a", 0.0312, 0, 0.1579], ["C", "2a", 0.0396, 0.1592, 0.0162], ["C", "2a", 0.1307, 0.8898, 0.6549], ["C", "2a", 0.1183, 0.8921, 0.2108], ["C", "2a", 0.1371, 0.384, 0.4113], ["C", "2a", 0.1415, 0.0448, 0.0748], ["C", "2a", 0.1704, 0.264, 0.4777], ["C", "2a", 0.2698, 0.156, 0.4237], ["C", "2a", 0.2774, 0.4429, 0.5861], ["C", "2a", 0.32, 0.8292, 0.1803], ["C", "2a", 0.3447, 0.9798, 0.0461], ["C", "2a", 0.3564, 0.3094, 0.5774], ["C", "2a", 0.399, 0.8021, 0.8038], ["C", "2a", 0.4354, 0.8724, 0.0987], ["H", "2a", 0.0285, 0.8556, 0.2733], ["H", "2a", 0.0685, 0.6614, 0.4615], ["H", "2a", 0.1278, 0.5484, 0.819], ["H", "2a", 0.0873, 0.2415, 0.0657], ["H", "2a", 0.1148, 0.1702, 0.9433], ["H", "2a", 0.169, 0.6556, 0.0056], ["H", "2a", 0.1361, 0.1318, 0.3509], ["H", "2a", 0.2838, 0.3941, 0.363], ["H", "2a", 0.2916, 0.0769, 0.4776], ["H", "2a", 0.3713, 0.763, 0.8789], ["H", "2a", 0.4292, 0.0134, 0.9809], ["H", "2a", 0.4072, 0.322, 0.9235], ["H", "2a", 0.4567, 0.1777, 0.4054], ["H", "2a", 0.4998, 0.8898, 0.8163], ["H", "2a", 0.5016, 0.737, 0.7624], ["H", "2a", 0.4448, 0.8053, 0.4344], ["O", "2a", 0.0709, 0.7418, 0.4946], ["O", "2a", 0.1443, 0.8207, 0.742], ["O", "2a", 0.1661, 0.483, 0.488], ["O", "2a", 0.2484, 0.6449, 0.3022], ["O", "2a", 0.3072, 0.9442, 0.6296], ["O", "2a", 0.3035, 0.5072, 0.6636], ["O", "2a", 0.3202, 0.2401, 0.6679], ["O", "2a", 0.4507, 0.1181, 0.8234], ["S", "2a", 0.4356, 0.6938, 0.2466]], "relaxed_in": "r²SCAN+rVV10", "starting_structure": "a measured one from the Crystallography Open Database"}, "values": {"refractive_index_at_long_wavelengths": 1.66, "electronic_permittivity": 2.76, "refractive_index_at_589_nm": 1.69, "refractive_index_at_589_nm_by_polarisation": {"at 38° from a": 1.64, "along b": 1.7, "at 27° from c": 1.73}, "birefringence_at_long_wavelengths": 0.08, "birefringence_at_589_nm": 0.087, "abbe_number": 35, "onset_of_direct_absorption_at_1_per_μm_eV": 5.03, "onset_above_band_gap_eV": 0.01, "onset_of_direct_absorption_at_10_per_μm_eV": 5.12, "direct_absorption_at_589_nm_per_μm": 0, "efficiency_of_an_ideal_solar_cell_0.5_μm_thick_by_direct_absorption_percent": 0.0}, "ground_state": {"method": "r²SCAN+rVV10", "program": "dft", "energy_above_hull_meV_per_atom": 237, "magnetic_order": "none"}, "notes_on_the_results": {"notes": ["Every transition is moved up by 0.83 eV, which makes the least direct gap 5.02 eV, as in HSE06. That is also its band gap.", "The transition across r²SCAN+rVV10's least direct gap, at the zone-boundary point k = (0.5, 0, −0.5), is weak: its Kane energy 2|p|²/m is 0.48 eV, as a mean over polarisations. The first transition at that point whose mean Kane energy is 1 eV or more lies 0.22 eV higher. But absorption is strong just above that gap, so the transition across the least direct gap doesn't describe the edge.", "Some polarisation reaches 1 per μm at 5.02 eV, and at 5.15 eV all of them do, a spread of 0.12 eV. The first polarisation lies along b and the last at 27° from a, 90° apart.", "Up to 12 eV, the mean ε₂, smoothed by 0.1 eV, has peaks of 2.4 at 5.4 eV, 2.3 at 6.2 eV and 1.5 at 7.5 eV.", "The remaining notes are on the crystal's structure and ground state.", "Its volume ends 6% smaller than in the measured structure from which it began. The calculation leaves out thermal and zero-point expansion."]}, "run_times": {"this_property": ["HSE06 single point with band energies (78 atoms, 8 k-points, bands at 4 k-points): 2.1 min on 32 vCPUs (Intel Xeon).", "r²SCAN+rVV10 single point with independent-particle optics (78 atoms, 36 k-points, 18-point k-mesh for the optics, 307 bands, k·p interpolation between the k-points): 1.9 min on 16 vCPUs (Intel Xeon).", "r²SCAN+rVV10 single point with independent-particle optics (78 atoms, 36 k-points, 1 k-point for the optics, 115 empty bands): 85 s on 16 vCPUs (Intel Xeon).", "Together these used 2.0 vCPU-hours."]}}